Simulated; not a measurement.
{"formula": "GaP", "crystal": "GaP", "space_group": "F-43m", "property": "how much a point defect lowers the lattice thermal conductivity", "of": {"defect": "W on Ga's site", "site": "4a (0, 0, 0)", "charge": 1, "unpaired_electrons": 2, "guest's_distance_from_that_site_in_r²SCAN_Å": 0.01, "masses_amu": {"W": 183.8, "Ga": 69.7}, "1e20_per_cm3_as_percent_of_the_atoms": 0.2}, "series": ["Defects on Ga's site in GaP, at a charge of +1, as scatterers of heat", "W on Ga's site in GaP, at each charge, as a scatterer of heat", "W on Ga's site in different crystals, at a charge of +1, as a scatterer of heat"], "method": {"programs": "VASP 6.6.1 for the forces, phono3py 4.13 for three-phonon scattering and the Boltzmann equation, FourPhonon 1.3 for four-phonon scattering, and our own scripts for the sum over the three lowest branches, isotope scattering (by Tamura's formula), relaxations, force constants and T-matrix", "steps": ["The defect's spin and starting structure were taken from a separate search of ours in VASP, among several structures. By that search's energies in r²SCAN, set against HSE06's band edges, this is its stable charge for Fermi levels from 0 to 1.03 eV above the valence-band top, in a gap of 2.26 eV.", "It was relaxed in r²SCAN in supercells of 64 and 216 sites, and from r²SCAN's structure in HSE06 and in PBEsol in 64, each at that method's own lattice constants, in a uniform background charge, with its spin held. Since one k-point can distort a defect in the small supercell, r²SCAN relaxed it there with 4 symmetric ones, and the force that one alone then leaves was taken out of the other two methods' relaxations. Its distances and stretching constants are given for the large supercell in r²SCAN, and for the small one in the other two. ", "In each of those, force constants were calculated for the guest and its first neighbours, and for any far-moved or spin-bearing atoms and their neighbours, by moves of ±0.02 Å, with symmetry used for equivalent atoms. In r²SCAN's small supercell that was done for the nearest 17 atoms, out to about the second neighbours, and every method takes the outer ones' part from there. HSE06 and PBEsol take the change from the small supercell to the large one from r²SCAN. Further out, to about 11 Å, the change in the force constants comes from the defect's strain and the pure crystal's third-order constants.", "Each phonon's rate of scattering is the T-matrix's, which holds to all orders for one defect in an endless crystal (after Mingo and others, 2010). It's averaged over the defect's orientations, multiplied by the concentration, and added to the phonon's other rates. A rate that is given for a frequency is a weighted mean over the phonons within about 12% of it, each scaled to it as the fourth power (or within about 20% and as the square, for the pure crystal's). So near a sharp resonance it can be far from the rate at that very frequency. Mass and bonds interfere, so their separate parts don't add up to the whole. A resonance here is a frequency at which one scattering channel's phase shift rises through an odd multiple of π/2, where that channel scatters as strongly as it can. It may be sharp or very broad, and is counted only if the shift goes on by at least 0.1π before it falls back. The shifts are found with the crystal's spectrum smoothed over about 0.2% of its highest frequency, so a resonance that needs a sharper feature of that spectrum, such as a flat band's edge, isn't counted. In 200 tests on coarser grids of frequencies and wavevectors, 96% gave the same result within 3%. In the others the lowest resonance moved by up to 60%, or was found on only one grid.", "The pure crystal was relaxed in each method, at 0 K and with no thermal expansion. HSE06's was relaxed in r²SCAN with the hybrid's change in the forces and stress added, as found in a supercell of 64 atoms.", "Its harmonic force constants come from moving each atom by ±0.02 Å, in r²SCAN in a supercell of 216 atoms. HSE06's and PBEsol's are those, plus the method's own difference from r²SCAN in 64 atoms. Each supercell has one k-point, away from Γ, and a cutoff of 420 eV. The host's Ga has its d shell in the PAW core. The dipoles' long-range part has VASP's Born charges in PBEsol, and the electronic permittivity in r²SCAN from our DFT code. It's multiplied by 1.02 in HSE06 and 0.89 in PBEsol, as fitted to their distant force constants.", "Its third- and fourth-order constants were fitted to the forces in small, randomly shaken supercells, in r²SCAN and in PBEsol. HSE06 has no fit of its own. It takes r²SCAN's, with the third order multiplied by 1.01, the ratio of the two methods' cubic forces in one shaken supercell.", "The conductivity is the lattice's alone, with three-phonon, four-phonon and natural isotope scattering, and is a mean over directions unless one is named. Relaxation times were summed over a mesh of 29,791 wavevectors, except in the three lowest branches, which our own script summed over 6,000 distinct ones that crowd towards Γ. There the three- and four-phonon rates are interpolated, with the three-phonon ones near Γ calculated on meshes two and four times as fine. For longer waves than were calculated, both are taken to fall as the square of the frequency. What the full solution of the Boltzmann equation adds to the relaxation times' result was taken from a mesh of 9,261 wavevectors, and the tunnelling between branches was added."], "known_error": "This method missed our pass mark against measurements at 300 K. For 11 impurities that give few free carriers, r²SCAN's added thermal resistivity is typically off by a factor of 1.6, either way, where the mark was 1.5. The worst three are off by 2.5 to 3, and the conductivity itself typically by 22%. Of 21 pairs of their samples that differ clearly, 15 are in the right order. A twelfth impurity gave no result. It's much worse for dopants that give free carriers. For five in Si, 3C-SiC and GaN, the measured added resistivity is typically four times r²SCAN's, and can be far more, probably because the carriers' own scattering is left out. So these values aren't those of a crystal with that many free carriers. The change in the force constants is cut off beyond the nearest atoms, in every method alike. Against r²SCAN's own forces for a frozen sound wave, on ten dopants, that put the bonds' part of the scattering off by about 10% in the middle of the acoustic band, and by a typical factor of 1.5 (2.7 at worst) at the lowest frequencies tested, either way. Against published calculations of 12 defects, r²SCAN's added resistivity is within 40% for nine. For three shallow dopants it's about two to four times smaller than theirs, which we haven't explained."}, "results": {"r²SCAN": {"mean_conductivity_at_300_K_without_free_carriers_W_per_m_K": {"pure": 103, "1e17 per cm³": 102, "1e18 per cm³": 97.6, "1e19 per cm³": 73.7, "1e20 per cm³": 36.6, "1e21 per cm³": 14.8}, "defects_per_cm3_that_lower_it_by": {"a tenth": 2.2e+18, "half": 3.8e+19}, "with_1e20_defects_per_cm3": {"fall_at_300_K_percent": 64, "added_thermal_resistivity_at_300_K_m_K_per_kW": 18, "conductivity_at_300_K_with_part_of_the_scattering_W_per_m_K": {"the change of mass alone": 36.9, "the change of the bonds alone": 70.2}, "other_conductivities_W_per_m_K": {"at 200 K": {"pure": 173, "with_defects": 51.8}, "at 400 K": {"pure": 71.1, "with_defects": 29.1}, "at 600 K": {"pure": 42.1, "with_defects": 21.1}, "with boundaries that limit free paths to 20 nm, at 300 K": {"pure": 8.03, "with_defects": 5.99}, "with boundaries that limit free paths to 100 nm, at 300 K": {"pure": 22.3, "with_defects": 12.1}, "with boundaries that limit free paths to 1000 nm, at 300 K": {"pure": 58.9, "with_defects": 21.5}}, "below_which_half_of_the_heat_is_carried_by_relaxation_times_at_300_K": {"frequency_THz": {"pure": 2.1}, "free_path_nm": {"pure": 770}}, "mean_scattering_rates_of_phonons_at_300_K_per_ns": {"0.5 THz": {"by_the_defects": 0.03, "by_their_mass_alone": 0.026, "by_their_bonds_alone": 0.0046, "in_the_pure_crystal": 0.77}, "1 THz": {"by_the_defects": 0.57, "by_their_mass_alone": 0.59, "by_their_bonds_alone": 0.086, "in_the_pure_crystal": 5.0}, "1.5 THz": {"by_the_defects": 4.4, "by_their_mass_alone": 6.4, "by_their_bonds_alone": 0.58, "in_the_pure_crystal": 3.6}, "2 THz": {"by_the_defects": 33, "by_their_mass_alone": 93, "by_their_bonds_alone": 2.7, "in_the_pure_crystal": 3.9}, "3 THz": {"by_the_defects": 57, "by_their_mass_alone": 41, "by_their_bonds_alone": 22, "in_the_pure_crystal": 28}, "4 THz": {"by_the_defects": 41, "by_their_mass_alone": 30, "by_their_bonds_alone": 23, "in_the_pure_crystal": 160}}}, "lowest_resonance": "none up to 4.2 THz, below which over 90% of the pure crystal's heat is carried", "the_guest's_neighbours": [{"to": "4 P", "distance_Å": 2.36, "stretching_constant_eV_per_Å2": 10.9}], "Ga's_neighbours_in_the_pure_crystal": [{"to": "4 P", "distance_Å": 2.37, "stretching_constant_eV_per_Å2": 6.4}], "principal_stiffnesses_against_moving_that_atom_alone_eV_per_Å2": {"W": [19.6, 19.6, 19.6], "Ga in the pure crystal": [10.9, 10.9, 10.9]}}, "HSE06": {"mean_conductivity_at_300_K_without_free_carriers_W_per_m_K": {"pure": 113, "1e17 per cm³": 112, "1e18 per cm³": 106, "1e19 per cm³": 77.7, "1e20 per cm³": 38.3, "1e21 per cm³": 15.5}, "defects_per_cm3_that_lower_it_by": {"a tenth": 1.8e+18, "half": 3.2e+19}, "with_1e20_defects_per_cm3": {"fall_at_300_K_percent": 66, "added_thermal_resistivity_at_300_K_m_K_per_kW": 17, "conductivity_at_300_K_with_part_of_the_scattering_W_per_m_K": {"the change of mass alone": 39.5, "the change of the bonds alone": 74.7}, "other_conductivities_W_per_m_K": {"at 200 K": {"pure": 189, "with_defects": 54.2}, "at 400 K": {"pure": 78.3, "with_defects": 30.5}, "at 600 K": {"pure": 46.7, "with_defects": 22.2}, "with boundaries that limit free paths to 20 nm, at 300 K": {"pure": 8.41, "with_defects": 6.18}, "with boundaries that limit free paths to 100 nm, at 300 K": {"pure": 23.6, "with_defects": 12.5}, "with boundaries that limit free paths to 1000 nm, at 300 K": {"pure": 63.2, "with_defects": 22.1}}, "below_which_half_of_the_heat_is_carried_by_relaxation_times_at_300_K": {"frequency_THz": {"pure": 2.1}, "free_path_nm": {"pure": 840}}, "mean_scattering_rates_of_phonons_at_300_K_per_ns": {"0.5 THz": {"by_the_defects": 0.029, "by_their_mass_alone": 0.025, "by_their_bonds_alone": 0.0049, "in_the_pure_crystal": 0.75}, "1 THz": {"by_the_defects": 0.58, "by_their_mass_alone": 0.57, "by_their_bonds_alone": 0.092, "in_the_pure_crystal": 4.4}, "1.5 THz": {"by_the_defects": 4.6, "by_their_mass_alone": 6.1, "by_their_bonds_alone": 0.61, "in_the_pure_crystal": 3.4}, "2 THz": {"by_the_defects": 39, "by_their_mass_alone": 87, "by_their_bonds_alone": 2.7, "in_the_pure_crystal": 3.5}, "3 THz": {"by_the_defects": 60, "by_their_mass_alone": 42, "by_their_bonds_alone": 21, "in_the_pure_crystal": 24}, "4 THz": {"by_the_defects": 41, "by_their_mass_alone": 30, "by_their_bonds_alone": 23, "in_the_pure_crystal": 120}}}, "lowest_resonance": "none up to 4.2 THz, below which over 90% of the pure crystal's heat is carried", "the_guest's_neighbours": [{"to": "4 P", "distance_Å": 2.36, "stretching_constant_eV_per_Å2": 11.1}], "Ga's_neighbours_in_the_pure_crystal": [{"to": "4 P", "distance_Å": 2.37, "stretching_constant_eV_per_Å2": 6.7}], "principal_stiffnesses_against_moving_that_atom_alone_eV_per_Å2": {"W": [19.6, 19.6, 19.6], "Ga in the pure crystal": [11.3, 11.3, 11.3]}}, "PBEsol": {"mean_conductivity_at_300_K_without_free_carriers_W_per_m_K": {"pure": 98.3, "1e17 per cm³": 97.7, "1e18 per cm³": 92.7, "1e19 per cm³": 69.8, "1e20 per cm³": 35.6, "1e21 per cm³": 14.7}, "defects_per_cm3_that_lower_it_by": {"a tenth": 2e+18, "half": 3.8e+19}, "with_1e20_defects_per_cm3": {"fall_at_300_K_percent": 64, "added_thermal_resistivity_at_300_K_m_K_per_kW": 18, "conductivity_at_300_K_with_part_of_the_scattering_W_per_m_K": {"the change of mass alone": 37.3, "the change of the bonds alone": 60.7}, "other_conductivities_W_per_m_K": {"at 200 K": {"pure": 168, "with_defects": 50.4}, "at 400 K": {"pure": 66.4, "with_defects": 28.1}, "at 600 K": {"pure": 38.3, "with_defects": 20.1}, "with boundaries that limit free paths to 20 nm, at 300 K": {"pure": 8.13, "with_defects": 5.96}, "with boundaries that limit free paths to 100 nm, at 300 K": {"pure": 22.0, "with_defects": 11.7}, "with boundaries that limit free paths to 1000 nm, at 300 K": {"pure": 56.3, "with_defects": 20.5}}, "below_which_half_of_the_heat_is_carried_by_relaxation_times_at_300_K": {"frequency_THz": {"pure": 2.0}, "free_path_nm": {"pure": 760}}, "mean_scattering_rates_of_phonons_at_300_K_per_ns": {"0.5 THz": {"by_the_defects": 0.038, "by_their_mass_alone": 0.032, "by_their_bonds_alone": 0.0071, "in_the_pure_crystal": 0.88}, "1 THz": {"by_the_defects": 0.77, "by_their_mass_alone": 0.78, "by_their_bonds_alone": 0.15, "in_the_pure_crystal": 3.4}, "1.5 THz": {"by_the_defects": 6.8, "by_their_mass_alone": 11, "by_their_bonds_alone": 1.1, "in_the_pure_crystal": 3.5}, "2 THz": {"by_the_defects": 61, "by_their_mass_alone": 130, "by_their_bonds_alone": 6.7, "in_the_pure_crystal": 5.6}, "3 THz": {"by_the_defects": 51, "by_their_mass_alone": 27, "by_their_bonds_alone": 36, "in_the_pure_crystal": 32}, "4 THz": {"by_the_defects": 46, "by_their_mass_alone": 28, "by_their_bonds_alone": 28, "in_the_pure_crystal": 110}}}, "lowest_resonance": "none up to 4 THz, below which over 90% of the pure crystal's heat is carried", "the_guest's_neighbours": [{"to": "4 P", "distance_Å": 2.34, "stretching_constant_eV_per_Å2": 11.5}], "Ga's_neighbours_in_the_pure_crystal": [{"to": "4 P", "distance_Å": 2.37, "stretching_constant_eV_per_Å2": 6.5}], "principal_stiffnesses_against_moving_that_atom_alone_eV_per_Å2": {"W": [20.2, 20.2, 20.2], "Ga in the pure crystal": [10.6, 10.6, 10.6]}}}, "agreement": "At 300 K, 1e20 of these defects per cm³ lower the mean conductivity by 64% in r²SCAN, 66% in HSE06 and 64% in PBEsol. So the methods agree closely on the added resistivity, whose largest value is 1.04 times the smallest. Beside that of the Ga that it replaces, the guest's mean stiffness is 79% higher in r²SCAN, 74% higher in HSE06 and 90% higher in PBEsol. In every method the change of mass alone scatters more than that of the bonds. None of them has a resonance in the range that was searched.", "structure": {"host": {"cell_in_Å": {"r²SCAN": {"a": 5.467}, "HSE06": {"a": 5.463}, "PBEsol": {"a": 5.474}}, "sites_in_r²SCAN": [["Ga", "4a", 0.0, 0.0, 0.0], ["P", "4c", 0.25, 0.25, 0.25]], "starting_structure": "a measured one from the Crystallography Open Database"}, "the_guest's_place_in_r²SCAN_as_fractions_of_the_cell": [0.001, 0.001, 0.999], "nearby_atoms_in_r²SCAN_in_Å_from_the_guest_with_x_along_a_and_y_in_the_plane_of_a_and_b": [["W", 0.0, 0.0, 0.0], ["P", 1.36, 1.36, 1.37], ["P", -1.36, -1.36, 1.36], ["P", -1.37, 1.36, -1.36], ["P", 1.36, -1.37, -1.36], ["Ga", 2.75, 2.75, -0.02], ["Ga", 0.02, 2.75, -2.75], ["Ga", 2.75, 0.02, -2.75], ["Ga", -2.76, -2.76, -0.02], ["Ga", -2.76, -0.03, -2.75], ["Ga", 2.75, -0.03, 2.76], ["Ga", 0.02, -2.76, 2.76], ["Ga", 2.75, -2.76, 0.03], ["Ga", -0.03, -2.76, -2.75], ["Ga", -2.76, 2.75, 0.03], ["Ga", -2.76, 0.02, 2.76], ["Ga", -0.03, 2.75, 2.76]]}, "notes": {"on all the methods": ["These values are for this defect alone, spread at random, with no clusters or precipitates. The higher concentrations may be far more than the crystal can dissolve.", "A charged defect comes with free carriers or with other defects that balance its charge, and their own scattering is left out, as is any heat that carriers conduct. For a shallow dopant, the free carriers can scatter more than the dopant does.", "The charge's pull on the ions is included only within the supercell. In 16 tests in r²SCAN, carrying it on to 11 Å by Coulomb's law typically raised the added resistivity by about 10% (from −4 to +21%), so it's probably a little low here, unless other charges screen that pull. The rates at the lowest frequencies typically rose by half, and at most nearly threefold, while some others fell. In 56 more tests it moved the lowest resonance by over 10% in about a tenth, and at most by a factor of two.", "Scattering by the defect's spin, or by its hopping between equivalent distortions, is left out.", "Spin–orbit coupling is left out.", "In r²SCAN, the added resistivity at 1e20 per cm³ changes by 0.15% without the finest mesh of wavevectors, by relaxation times, and by 1.5% if the second neighbours' own force constants come from the strain alone.", "In the small supercell, one k-point leaves a force of up to 0.12 eV/Å in r²SCAN on the structure that was relaxed with several. So the defect feels its periodic images strongly there, and the other methods' differences from r²SCAN are less sure.", "The pure crystal's own force constants and scattering rates were calculated once beforehand, in 113 core-hours, which the runs below leave out.", "VASP prints its BRMIX warning once in a charged cell's first, rough run, since that starts from neutral atoms' density. That one is harmless."]}, "run_times": ["r²SCAN relaxation in VASP, 2 runs (64 to 216 atoms): 552 to 974 s each on 32 vCPUs (AMD EPYC).", "r²SCAN relaxation in VASP (64 atoms): 149 s on 16 vCPUs (Intel Xeon).", "r²SCAN force constants in VASP (64 atoms): 809 s on 16 vCPUs (AMD EPYC).", "the change in the force constants, and the supercell's stability, 4 runs: 2 s each on 4 vCPUs (AMD EPYC).", "r²SCAN force constants in VASP, 2 runs (216 atoms): 2,362 to 3,569 s each on 32 vCPUs (AMD EPYC, Intel Xeon).", "the change in the force constants, matched between the supercells, 3 runs: 1 to 2 s each on 4 vCPUs (Intel Xeon).", "the T-matrix, and the Boltzmann equation in phono3py, 3 runs: 299 to 356 s each on 16 vCPUs (AMD EPYC, Intel Xeon).", "the scattering's phase shifts, for any resonances, 3 runs: 68 to 91 s each on 16 vCPUs (AMD EPYC, Intel Xeon).", "HSE06 relaxation in VASP (64 atoms): 535 s on 16 vCPUs (Intel Xeon).", "HSE06 single point, with the orbitals' phases, in VASP (64 atoms): 343 s on 16 vCPUs (Intel Xeon).", "HSE06 force constants in VASP, 2 runs (64 atoms): 1,473 to 1,500 s each on 16 vCPUs (AMD EPYC).", "PBEsol relaxation in VASP (64 atoms): 126 s on 16 vCPUs (AMD EPYC).", "PBEsol force constants in VASP (64 atoms): 354 s on 16 vCPUs (AMD EPYC)."]}